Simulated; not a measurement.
{"formula": "V2Si4O11", "space_group": "P-1", "property": "lattice thermal conductivity", "of": {"temperature_K": 300}, "method": {"name": "the phonons' Boltzmann equation with three-phonon, four-phonon and isotope scattering but none by spins, and wave-like tunnelling between branches, on forces from r²SCAN+U", "program": "The DFT code, phono3py 4.13 and FourPhonon 1.3, with our own scripts for the force constants", "known_error": "In our test of r²SCAN near 300 K on 44 crystals that are bonded in three dimensions, it lay typically 13% above single crystals' measured values and 50% above polycrystals', and one in ten was off by a factor of 2. None of those was a metal or a magnet, or held hydrogen."}, "notes": ["The crystal is taken as perfectly ordered, and any mixing of its elements on one kind of site, as in a solid solution, would usually lower the conductivity, and greatly if their masses differ widely.", "The conductivity is a mean over directions, for the perfect lattice as it is at 0 K, whether or not that survives to this temperature.", "The force constants were fitted to the forces in 142 randomly displaced supercells, with Born charges found by perturbation theory with PBEsol+U, on the crystal as relaxed in that, with a U of 2.4 eV on V.", "The forces are those of the antiferromagnetic state that was calculated, at 0 K. Heat that the spins carry is left out, and so is their scattering of phonons. That scattering would lower the lattice's part, above all where the spins are disordered. In our test at 300 K, MnF₂, MnO and MnTe, and NiO and Fe₂O₃ with a U, came out at 0.7 to 1.4 times their measured conductivities, but Cr₂O₃ at 3.4 times.", "The strongest bonds set the cubic forces' share, which says little of a loosely held atom.", "The carriers' medians are weighted by the heat that each mode carries, and that of the free path needn't be the product of the other two. These medians follow whichever modes still carry the heat, so more scattering can raise them.", "Branches are counted from the lowest at each wavevector.", "The phonons' mesh has 175 wavevectors, and a listed mode's share of the heat is that of all its equivalent wavevectors together. The modes nearest Γ also stand for the longer waves that the mesh misses, so their shares, and those of the lowest frequencies, depend on the mesh.", "Tunnelling between branches is in the conductivity, and is left out of the shares of the heat and of the medians.", "An element's sites are numbered in the order in which the structure lists them.", "The heat capacity and the diffusivity too are the vibrations' alone.", "Wavevectors q are in the reciprocal axes of the conventional cell.", "The remaining notes are on the crystal's structure and ground state.", "In our tests on oxides, the gap in r²SCAN with a U missed measured ones by 0.5 eV on average, and was about as often too wide as too narrow.", "r²SCAN+U can choose the wrong magnetic order, or give one to a crystal that really has none."], "caution": "The crystal's structure or ground state is in some doubt; see the notes after the results.", "structure": {"cell": {"a": 6.898, "b": 7.203, "c": 8.527, "alpha": 100.02, "beta": 102.67, "gamma": 102.69}, "sites": [["V", "2i", 0.136, 0.3758, 0.1141], ["V", "2i", 0.3656, 0.6223, 0.8873], ["Si", "2i", 0.01, 0.2116, 0.7246], ["Si", "2i", 0.2789, 0.6205, 0.4801], ["Si", "2i", 0.2723, 0.9832, 0.1073], ["Si", "2i", 0.4494, 0.2242, 0.7124], ["O", "2i", 0.073, 0.4147, 0.8741], ["O", "2i", 0.1398, 0.7713, 0.4405], ["O", "2i", 0.0883, 0.9652, 0.1978], ["O", "2i", 0.1959, 0.7972, 0.9474], ["O", "2i", 0.1736, 0.4215, 0.3369], ["O", "2i", 0.2071, 0.1626, 0.6811], ["O", "2i", 0.3003, 0.5878, 0.662], ["O", "2i", 0.3222, 0.2017, 0.0734], ["O", "2i", 0.4406, 0.581, 0.1299], ["O", "2i", 0.4999, 0.728, 0.453], ["O", "2i", 0.4732, 0.9565, 0.2311]], "relaxed_in": "r²SCAN+U (U = 1 eV on V)", "starting_structure": "a calculated one from the Alexandria database"}, "values": {"conductivity_W_per_m_K": 3.1, "conductivity_by_axis_W_per_m_K": {"a": 3.6, "b": 2.7, "c": 3.4}, "principal_conductivities_W_per_m_K": [2.3, 3.2, 3.8], "isotopically_pure_conductivity_W_per_m_K": 3.1, "conductivity_in_100_nm_grains_W_per_m_K": 2.4, "conductivity_by_axis_within_one_100_nm_grain_W_per_m_K": {"a": 3.0, "b": 2.0, "c": 2.4}, "frequency_below_which_heat_is_carried_in_100_nm_grains_cm-1": {"50%": 75, "90%": 279}, "percent_of_heat_by_the_lowest_three_branches_in_100_nm_grains": 63, "lattice_thermal_diffusivity_mm2_per_s": 1.4, "isochoric_heat_capacity_MJ_per_m3_K": 2.28, "heat_carriers": {"median_free_path_nm": 35, "median_speed_km_per_s": 3.6, "median_lifetime_ps": 7.3, "percent_of_heat_capacity_that_carries_half_the_heat": 0.42}, "frequency_below_which_heat_is_carried_cm-1": {"50%": 66, "90%": 224}, "percent_of_heat_by_frequency_cm-1": {"0 to 50": 30, "50 to 100": 44, "100 to 150": 9, "150 to 200": 4, "200 to 250": 4, "250 to 300": 2, "300 to 350": 1, "350 to 400": 0, "over 400": 5}, "percent_of_heat_by_branch": {"1": 24, "2": 27, "3": 22, "4": 2, "5": 2, "6": 2, "7 to 102": 21}, "modes_that_carry_the_most_heat": [{"branch": 2, "at": "q = (1/7, −1/5, 0)", "equivalent_wavevectors": 2, "frequency_cm-1": 48, "speed_km_per_s": 4.3, "lifetime_ps": 30, "percent_of_heat": 5.2}, {"branch": 3, "at": "q = (0, 0, 1/5)", "equivalent_wavevectors": 2, "frequency_cm-1": 66, "speed_km_per_s": 7.2, "lifetime_ps": 12, "percent_of_heat": 5.0}, {"branch": 1, "at": "q = (0, 0, 1/5)", "equivalent_wavevectors": 2, "frequency_cm-1": 26, "speed_km_per_s": 3.3, "lifetime_ps": 51, "percent_of_heat": 4.5}, {"branch": 3, "at": "q = (0, 1/5, −1/5)", "equivalent_wavevectors": 2, "frequency_cm-1": 76, "speed_km_per_s": 5.9, "lifetime_ps": 12, "percent_of_heat": 3.6}, {"branch": 3, "at": "q = (1/7, 0, 0)", "equivalent_wavevectors": 2, "frequency_cm-1": 57, "speed_km_per_s": 7.7, "lifetime_ps": 7.3, "percent_of_heat": 3.0}, {"branch": 3, "at": "q = (0, 1/5, 0)", "equivalent_wavevectors": 2, "frequency_cm-1": 61, "speed_km_per_s": 5.7, "lifetime_ps": 8.5, "percent_of_heat": 2.7}, {"branch": 2, "at": "q = (1/7, 0, −1/5)", "equivalent_wavevectors": 2, "frequency_cm-1": 47, "speed_km_per_s": 4.8, "lifetime_ps": 12, "percent_of_heat": 2.4}, {"branch": 2, "at": "q = (−1/7, 1/5, 1/5)", "equivalent_wavevectors": 2, "frequency_cm-1": 57, "speed_km_per_s": 3.9, "lifetime_ps": 19, "percent_of_heat": 2.0}], "heat_capacity_weighted_anharmonic_linewidth_percent_of_frequency": 2.5, "cubic_forces_at_classical_thermal_displacements_percent_of_harmonic": 14, "four_phonon_percent_of_heat_carrying_phonons_scattering": 11, "tunnelling_percent_of_conductivity": 18}, "ground_state": {"method": "r²SCAN+U", "program": "dft", "energy_above_hull_meV_per_atom": 89, "magnetic_order": "antiferromagnetic", "kind_of_order_is_decided_in_this_method": false}, "notes_on_the_results": {"notes": ["The direction of the lowest principal value lies 21° from the normal to a and c.", "The conductivity would be 16% higher without four-phonon scattering, and unchanged in the relaxation-time approximation.", "Our own correction for the longest sound waves, which phono3py's mesh samples poorly, gives 17% of the conductivity.", "The grains' walls are taken to scatter every phonon. The conductivity in grains includes 0.56 W/(m K) of tunnelling, which was calculated again with the walls' scattering added to the modes' widths. The values by axis within one grain include tunnelling.", "Tunnelling isn't calculated again for the mean values without four-phonon scattering and with one isotope of each element, but is held at 0.56 W/(m K).", "By the fitted force constants, the lowest optical mode at Γ is 82 cm⁻¹, with 76% of its kinetic energy on O (24% on O11 and 20% on O10) and 20% on Si; and the lowest mode of the waves that double the cell, at q = (0, 0, 1/2), is 55 cm⁻¹, moving the atoms mostly along a, with 42% of its kinetic energy on O, 34% on V (17% on V1 and 17% on V2) and 24% on Si. A mode can be low because its atoms are heavy, so these shares needn't show which atom is held most loosely.", "A separate calculation of its harmonic spectrum, by frozen waves, found no imaginary mode at its own wavevectors.", "The remaining notes are on the crystal's structure and ground state.", "The magnetic order is undecided, since the lowest states are too close to rank with confidence.", "The gap depends on the order: in r²SCAN+U and on the same k-points, another state, with a net moment of 4.0 μB per formula unit, has a gap that is 0.16 eV narrower."]}, "run_times": {"this_property": ["Drawing of randomly displaced supercells: 8 s on 4 vCPUs (AMD EPYC).", "r²SCAN+U single point, 30 runs (spin-polarised): from 4 s (102 atoms, 4 k-points) to 15 s (136 atoms, 6 k-points) on one H100 GPU, summing to 3.1 min.", "r²SCAN+U single point, 67 runs (spin-polarised): from 62 s (102 atoms, 4 k-points) to 15 min (136 atoms, 4 k-points) on 4 vCPUs, summing to 4.8 h.", "r²SCAN+U single point, 49 runs (spin-polarised): from 32 s (102 atoms, 4 k-points) to 8.0 min (170 atoms, 3 k-points) on 16 vCPUs, summing to 1.9 h.", "PBEsol+U single point, 2 runs (34 atoms, spin-polarised): 51 s (36 k-points) and 5.0 min (120 k-points) on 4 vCPUs.", "PBEsol+U single point (34 atoms, 36 k-points, spin-polarised): 17 s on 16 vCPUs (AMD EPYC).", "PBEsol+U search for the lowest filling of the orbitals (34 atoms, 8 k-points, spin-polarised, light settings): 71 s on 4 vCPUs (AMD EPYC).", "PBEsol+U relaxation (34 atoms, 36 k-points, spin-polarised, 7 steps): 3.2 min on 4 vCPUs (Intel Xeon 6975P-C).", "PBEsol+U single point with band energies, 2 runs (34 atoms, 120 k-points, spin-polarised): 6 s (bands at 45 k-points) and 6 s (bands at 77 k-points) on one H100 GPU.", "PBEsol+U DFPT permittivity and Born charges with their ground state (34 atoms, 45 k-points, 96-point k-mesh for the field's response in a reduced basis, spin-polarised): 21 min on 16 vCPUs (AMD EPYC).", "phono3py and FourPhonon, phonon Boltzmann transport with three-phonon scattering and randomly sampled four-phonon processes, after a fit of force constants to given forces (34 atoms, 175 three-phonon q-points): 30 min on 32 vCPUs (AMD EPYC).", "Together these used 71 vCPU-hours and 3.3 min of an H100."]}}